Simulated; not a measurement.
{"formula": "InNb2F11", "space_group": "Ibam", "property": "dielectric response", "method": {"name": "r²SCAN perturbation theory, at 0 K", "program": "dft"}, "notes": ["The indices and the reflectance, at normal incidence, hold well below the gap and above the vibrations, and the polarisability is by Clausius and Mossotti's relation. A single permittivity is a mean over directions, and the single index and the reflectance follow from the mean electronic permittivity. The principal indices are listed lowest first, and the birefringence is their spread.", "Tensors have x along a and y in the plane of a and b, and a Born tensor is that of the atom at its site's listed position, with a row for each direction of the field. An element's sites are numbered in the structure's order.", "The listed frequencies are harmonic, at Γ and transverse, with each degenerate set given once, and a negative one is imaginary. Stability away from Γ wasn't calculated.", "The remaining notes are on the crystal's structure and ground state.", "The gap of a halide in r²SCAN is typically 25 to 35% too narrow, by our tests."], "structure": {"cell": {"a": 7.96, "b": 10.23, "c": 12.446}, "sites": [["In", "4a", 0, 0, 0.25], ["Nb", "8j", 0.1107, 0.3153, 0], ["F", "4d", 0.5, 0, 0], ["F", "8j", 0.1316, 0.7094, 0], ["F", "16k", 0.1007, 0.1825, 0.1058], ["F", "16k", 0.2351, 0.4018, 0.1074]], "relaxed_in": "r²SCAN", "starting_structure": "a calculated one from the Alexandria database"}, "values": {"static_permittivity": null, "electronic_permittivity": 2.53, "ionic_permittivity": null, "refractive_index": 1.59, "principal_refractive_indices": [1.563, 1.587, 1.622], "birefringence": 0.059, "reflectance_below_the_gap": 0.052, "electronic_polarisability_Å3_per_formula_unit": 20.4, "static_permittivity_tensor": null, "electronic_permittivity_tensor": [[2.44, 0, 0], [0, 2.63, 0], [0, 0, 2.52]], "born_charges_e": [{"site": "In", "mean": 1.96, "tensor": [[1.51, 0, 0], [0, 1.92, 0], [0, 0, 2.45]]}, {"site": "Nb", "mean": 5.38, "tensor": [[5.65, 0.23, 0], [0.25, 5.91, 0], [0, 0, 4.58]]}, {"site": "F1", "mean": -1.39, "tensor": [[-0.99, -1.0, 0], [-1.05, -2.86, 0], [0, 0, -0.32]]}, {"site": "F2", "mean": -1.2, "tensor": [[-2.56, -0.56, 0], [-0.41, -0.67, 0], [0, 0, -0.37]]}, {"site": "F3", "mean": -1.14, "tensor": [[-0.59, -0.29, 0.27], [-0.19, -1.43, 1.0], [0.16, 1.0, -1.39]]}, {"site": "F4", "mean": -1.1, "tensor": [[-1.09, -0.41, -0.73], [-0.46, -0.95, -0.61], [-0.68, -0.49, -1.25]]}], "infrared_active_frequencies_cm-1": [-30, 36, 40, 47, 50, 59, 70, 75, 119, 149, 191, 193, 223, 225, 239, 267, 282, 287, 292, 293, 305, 382, 392, 429, 447, 511, 532, 555, 598, 623, 624, 665, 677], "permittivity_that_each_adds": null, "other_optical_frequencies_cm-1": [-18, 22, 33, 35, 39, 42, 45, 46, 48, 56, 56, 92, 102, 115, 115, 155, 174, 186, 198, 208, 208, 224, 226, 247, 249, 251, 259, 263, 270, 300, 308, 314, 324, 331, 335, 341, 492, 537, 539, 560, 574, 594, 615, 616, 622, 625, 661, 673], "highest_polar_longitudinal_frequency_cm-1": 709}, "ground_state": {"method": "r²SCAN", "program": "dft", "energy_above_hull_meV_per_atom": 40, "magnetic_order": "none"}, "notes_on_the_results": {"notes": ["The static permittivity is too unsure to count as a result. A vibration at Γ is imaginary, at 30i cm⁻¹, so in r²SCAN the crystal would distort, unless zero-point motion or heat holds it. The ions' response holds only at a minimum. Moving the atoms along the vibration at 30i cm⁻¹ would lower the space group to Iba2. From the electrons and the real vibrations alone, the static permittivity would be 11.5 along a, 15.1 along b and 12.8 along c, with a mean of 13.1.", "The lowest optical vibration's kinetic energy is 100% F, and the highest one's 100% F.", "By site, the lowest vibration's kinetic energy is 53% F3 and 42% F4.", "The structure's symmetry forbids piezoelectricity."], "on_the_method": {"known_error": "In our tests against measurements, in r²SCAN, electronic permittivities under 5, in transition metals' compounds, were typically 10% off (4 crystals)."}}, "run_times": {"this_property": ["r²SCAN DFPT Γ-point phonons, permittivity and Born charges with their ground state (28 atoms, 45 k-points, further k-points of its own for the field's response): 75 s on 16 vCPUs (AMD EPYC)."]}}